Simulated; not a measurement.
{"formula": "BaCa2Zn4", "space_group": "Immm", "property": "orbital make-up of the electronic states", "method": {"name": "r²SCAN, with Löwdin's projections of the states", "program": "our DFT code", "known_error": "In our tests on 61 crystals, our DFT code and VASP agreed within 0.05 eV on a centre and 1 point on a share nine times in ten, but another choice of orbitals often changes a share by 10 to 60% of itself, and typically moves a centre by 0.1 eV, or by 0.3 for an early metal's d and 0.7 for a metal's p."}, "notes": ["Our DFT code projects the states on free atoms' orbitals, made orthogonal by Löwdin's method, and our own script averages over energy, so counts and shares are approximate.", "A shell's centre is the mean energy of the middle 80% of its filled states, over all its element's atoms, and its marks are the means around their 10% and 90% points. Its count includes its share of the bonds, so a formally empty shell has one too.", "In our tests against measurement (in arXiv:1505.05245 and arXiv:2007.11150), r²SCAN put the d states of Zn and Cd 1.6 to 3.2 eV too high.", "Energies are from the Fermi level, and states are counted down to −17 eV. A shell may have gaps between its marks, so its centre is a mean and needn't be a level. Weight in a distant band can pull a mark far out, and the centre too.", "Densities of states are of both spins, and are converged to about 5%, except beside narrow peaks and in dips. Those at the Fermi level are averaged over about 0.1 eV, so beside a steep edge they take in its tail.", "The empty d shells of Ba and Ca are projected on for the shares, and not for the counts.", "The d shells of Ba and Ca are wide enough to take in part of the neighbours' states, so their weight at the Fermi level can be too high.", "These states are calculated without spin–orbit coupling, which would split Ba 5p."], "caution": "Some of these results are doubtful; see the notes after them.", "structure": {"cell": {"a": 4.352, "b": 4.399, "c": 19.946}, "sites": [["Ba", "2a", 0, 0, 0], ["Ca", "4j", 0.5, 0, 0.3091], ["Zn", "4i", 0, 0, 0.4229], ["Zn", "4j", 0.5, 0, 0.1432]], "relaxed_in": "r²SCAN", "starting_structure": "a calculated one from the Alexandria database"}, "values": {"filled_shells": {"Ba 5p": {"electrons_per_atom": 6.0, "centre_eV": -13.83, "lower_mark_eV": -14.0, "upper_mark_eV": -13.7}, "Zn 3d": {"electrons_per_atom": 10.0, "centre_eV": -7.39, "lower_mark_eV": -7.7, "upper_mark_eV": -7.1}}, "states_at_the_fermi_level_per_eV_per_atom": 0.71, "mean_states_per_eV_per_atom_in_ranges_from_the_fermi_level": {"−1.5 to 0 eV": 0.51, "−0.3 to 0 eV": 0.69, "0 to 0.3 eV": 0.83, "0 to 1.5 eV": 0.79}, "shares_at_the_fermi_level_percent": {"Ca 3d": 27, "Ba 5d": 22, "the rest": 50}, "states_at_the_fermi_level_per_eV_per_atom_of_its_element": {"Ba 5d": 1.11, "Ca 3d": 0.67, "Zn 3d": 0.005}}, "ground_state": {"method": "r²SCAN", "program": "our DFT code", "energy_above_hull_meV_per_atom": 60, "magnetic_order": "none"}, "notes_on_the_results": {"notes": ["Within 1.5 eV of the Fermi level the density of states, per eV and atom and averaged over about 0.1 eV, is highest (0.93) at +0.35 eV. Within 1.5 eV of the Fermi level it is lowest (0.37) at the lower end of that range.", "The rest of the states lies in shells that aren't named, such as most elements' outer s, or in no orbital, as between the atoms. At the Fermi level it is so large that the named shells are a poor description. Most metals' empty p shells aren't projected on, so their neighbours' counts and shares take in part of that weight."]}, "run_times": {"this_property": ["Our DFT code, r²SCAN single point with density of states, 2 runs (7 atoms, 8×8×8 k-mesh, 16×16×16 k-mesh for the density of states): 32 to 37 s each on 16 vCPUs (AMD EPYC).", "Of these, the runs added for the analysis of the shells (methods run: r²SCAN) used 8.5 vCPU-minutes.", "Of these, the runs added for the analysis of the Fermi level (methods run: r²SCAN) used 9.9 vCPU-minutes.", "A calculation may also rest on runs that weren't added for it."]}}